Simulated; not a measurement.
{"series": "A molecule breaks one of a surface atom's bonds (the proton's relay: H₂O; the surface: diamond(111), with one H on each top C atom; the site: 1; the bond: to H; the atom's end groups: H; the atom's bonds to the solid: 3)", "what_changes": "the etchant", "about": "These values are gathered from the members' own records, and the series may have further members that aren't given here. A pair of members is compared in the methods that have both. The methods disagree on it if two put it in opposite orders, each by more than any stated margin, and it's otherwise too close to tell if one is within that margin. Signs are counted likewise. A percentage is null where the mean size is within the margin. Agreement between methods doesn't show that they're right.", "quantities": [{"quantity": "the reaction energy, in eV", "methods_and_checks": ["Plane-wave PAW DFT on slabs in VASP 6.6.1, with no zero-point terms. A learned potential proposed the structures, r²SCAN+rVV10 converged them, and any other method is a single point on those. Where 17 saddles from the same search were set against experiments, mostly for small molecules on silicon and metals, r²SCAN+rVV10's energy from the gas was off by 0.38 eV on average (70% of their mean size), and too low in 16. Against seven measured activation energies of eliminations from silanes, halodisilanes and germanes in the gas, r²SCAN+rVV10 with zero-point terms was off by 0.18 eV on average (8%), and missed our mark on the changes between like reactions (0.28 eV off, or about 100% of their mean size). On those molecules ωB97M-V (7%) and CCSD(T) (5%) met our marks. The highest step of one atom's removal didn't predict the measured activation energies of eight whole etches of Si and SiO₂, and missed our mark. Three of those, all by halogens or their atoms, had a stage for which no path to a stable product was found, and the other five were off by 0.8 eV on average (about 80%). These checks, and any counts of repeated searches, are from calculations in our DFT code, another code. The quickest 26 of 28 steps that were searched afresh in both codes had the same sort of outcome, though in one a search found only a part of the path. Their r²SCAN+rVV10 barriers and other energies differed by a mean 0.018 eV (under 2%), and by at most 0.05 eV but for two reaction energies (0.13 and 0.28 eV), whose searches probably found different products. The other 2 weren't compared. RPBE has no dispersion term, so can put a state that dispersion binds, as it does a large adsorbed molecule, far too high. The methods' agreement is therefore also counted without it."], "members": [{"member": "HF", "r²SCAN+rVV10": 0.61, "HSE06-D3(BJ)": 0.82, "rev-vdW-DF2": 0.61, "RPBE": 0.84}, {"member": "H₂O", "r²SCAN+rVV10": 0.82, "HSE06-D3(BJ)": 0.97, "rev-vdW-DF2": 0.79, "RPBE": 1.17}], "agreement": {"margin": 0.03, "all methods but RPBE": {"on_each_member's_sign": {"agree": 2, "disagree": 0}, "on_each_pair's_order": {"agree": 1, "disagree": 0}}, "all methods": {"on_each_member's_sign": {"agree": 2, "disagree": 0}, "on_each_pair's_order": {"agree": 1, "disagree": 0}}, "HSE06-D3(BJ) against r²SCAN+rVV10": {"on_each_member's_sign": {"agree": 2, "disagree": 0}, "on_each_pair's_order": {"agree": 1, "disagree": 0}, "mean_difference": 0.18, "mean_absolute_difference_as_percent_of_the_mean_size": 25.2, "mean_absolute_difference_in_changes_between_members_as_percent_of_their_mean_size": 28.6}, "rev-vdW-DF2 against r²SCAN+rVV10": {"on_each_member's_sign": {"agree": 2, "disagree": 0}, "on_each_pair's_order": {"agree": 1, "disagree": 0}, "mean_difference": -0.015, "mean_absolute_difference_as_percent_of_the_mean_size": 2.1, "mean_absolute_difference_in_changes_between_members_as_percent_of_their_mean_size": 14.3}, "RPBE against r²SCAN+rVV10": {"on_each_member's_sign": {"agree": 2, "disagree": 0}, "on_each_pair's_order": {"agree": 1, "disagree": 0}, "mean_difference": 0.29, "mean_absolute_difference_as_percent_of_the_mean_size": 40.6, "mean_absolute_difference_in_changes_between_members_as_percent_of_their_mean_size": 57.1}}}]}